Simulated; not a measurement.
{"formula": "ZrTiAl4", "space_group": "F-43m", "property": "optical response and colour of a metal", "method": {"name": "r²SCAN", "program": "dft", "known_error": "In our tests on 21 metals, its reflectance near 633 nm missed the measured one by 4 percentage points in the median, but by 19 to 28 in copper, TiN and AuAl₂, and in an earlier test by 38 in VN."}, "notes": ["The spectrum is that of independent particles, without local fields or spin–orbit coupling. The free electrons' damping isn't calculated, but taken as 0.1 eV. The transitions between bands are smeared by 0.1 eV, and their lifetimes, which would smooth peaks and dips, are left out.", "A reflectance is a flat surface's at normal incidence, and the colour is that of its mirror reflection in daylight. They and ε are means over polarisations. The film is free-standing and has that mean ε, and the sunlight is AM1.5G. The sphere is far smaller than the wavelength, and a value for a range is a mean over photon energy. The dip is the lowest clear local minimum from 390 to 750 nm, and its place is only rough.", "The lowest plasmon is taken as the first energy at which ε₁ rises through zero with an ε₂ under 2, or under 5 if that zero is sharp. The strongest peak of energy loss can lie far higher. Over 8 eV ε₁ often grazes zero, so the plasmon can be many eV wide, and another zero could have counted. Its energy hasn't been tested against measurement."], "structure": {"cell": {"a": 7.38}, "sites": [["Zr", "4a", 0, 0, 0], ["Ti", "4c", 0.25, 0.25, 0.25], ["Al", "16e", 0.6249, 0.6249, 0.6249]], "relaxed_in": "r²SCAN", "starting_structure": "a calculated one from the Alexandria database"}, "values": {"unscreened_plasma_energy_of_free_electrons_eV": 1.76, "lowest_plasmon_eV": 16.54, "interband_onset_eV": null, "reflectance_percent": {"450 nm": 53, "550 nm": 57, "633 nm": 56, "650 nm": 57}, "permittivity_at_633_nm": {"ε1": 3.0, "ε2": 26}, "dip_in_reflectance": {"wavelength_nm": 570, "reflectance_percent": 55}, "interband_ε2": {"0.5 eV": 63, "0.75 eV": 45, "1 eV": 35, "1.25 eV": 33, "1.5 eV": 32, "2 eV": 26, "3 eV": 16, "5 eV": 13}, "colour_CIELAB": {"L*": 80, "a*": -3, "b*": 3, "C*": 4}, "sunlight_absorbed_by_an_opaque_piece_percent": 42, "daylight_through_a_10_nm_film_percent": 17, "absorption_of_a_small_sphere_in_water_um2_per_um3": {"400 to 700 nm": 12, "700 to 1350 nm": 3.6}, "mean_interband_ε2_from_800_to_2500_nm": 40}, "ground_state": {"method": "r²SCAN", "program": "dft", "energy_above_hull_meV_per_atom": 51, "magnetic_order": "none"}, "notes_on_the_results": {"notes": ["The mean ε₁ first rises through zero at 2.99 eV, but with an ε₂ of 16 that is too damped to count as a plasmon. The lowest zero that is sharp, or has little loss, is the plasmon at 16.54 eV.", "Up to 8 eV, the mean ε₂ of the transitions between bands has a local peak of 18 at 4.0 eV. It is already over 1 at 0.3 eV, the lowest energy that is looked at, so no onset is given. A clear window, in which it stays under 1 just above the plasmon, is looked for only where the plasmon lies under 5 eV.", "The absorption of a small sphere of it in water has no strong, clear peak between 0.5 and 5 eV, but rises to 42 μm² per μm³ by 5 eV. The sphere's plasmon needs ε₁ near −3.5 and a small ε₂."]}, "run_times": {"this_property": ["r²SCAN single point with independent-particle optics (6 atoms, 9×9×9 k-mesh, 59 bands, k·p interpolation between the k-points): 41 s on 4 vCPUs (Intel Xeon)."]}}